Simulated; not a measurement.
{"property": "capture of carriers at a defect's level", "host": "α-quartz SiO₂", "formula": "SiO2", "space_group": "P3_221", "defect": "Hf on a site of Si next to an interstitial K", "symbol": "Hf_Si–K_i", "level": "(+1/0)", "series": ["Capture at the levels of Hf_Si–K_i in α-quartz SiO₂", "Capture at the (+1/0) level of Hf_Si in α-quartz SiO₂, alone and with a neighbouring defect", "Capture at the (+1/0) level of K_i in α-quartz SiO₂, alone and with a neighbouring defect"], "method": "Every value is calculated by DFT, and not measured, in our plane-wave PAW DFT code. Each is under its method's name: the screened hybrid HSE06; DD-r²SCAN, which is r²SCAN with a share of 1/ε∞ = 0.417 of unscreened exact exchange; the middle-range hybrid HISS; or plain r²SCAN, whose gap is too narrow. The cell has 144 sites, on r²SCAN's lattice, with one mean-value k-point and smooth cutoffs centred on 510 eV (HSE06 and HISS) and 540 eV (DD-r²SCAN and r²SCAN). Each charge's start came from a search of many sites, shapes and spins in r²SCAN and HSE06, on an earlier build. HSE06 relaxed those starts. To find two states that a downhill path joins, one charge's structure is then given the other charge and relaxed. Each method relaxed both states at those spins, and followed each along the line through the minima, with closed shells kept unpolarised. Lower electronic states were searched for at both minima's structures, and not at the other points. The points take a looser SCF tolerance than the default, which moved a test's energy by under 0.2 meV. Where the carrier leaves its orbital on the defect, the difference of the two curves is extended as a straight line. Levels have Kumagai and Oba's correction (Phys. Rev. B 89, 195205), and count from that method's own band edges. The ions beyond the cell are added, as a second vibration that a point charge displaces, to the relaxation energies, Huang–Rhys factors, light, barriers and cross-sections. Cross-sections follow Alkauskas, Yan and Van de Walle (Phys. Rev. B 90, 075202), on each method's anharmonic curves. All take HSE06's electron–phonon coupling with the bands within 26 meV of the edge, uncorrected for the cell's charge, and a point charge's Sommerfeld factor at HSE06's harmonic mean mass. That analysis is by our own code. There is no spin–orbit coupling, dispersion term, vibrational entropy or narrowing of the gap by vibrations.", "lab_check": {"result": "This kind missed most of the marks that were set before it was compared with measurements. Only its levels passed. The figures are HSE06's, mostly for Si, Ge and GaN, and no gate oxide or silicon nitride was checked.", "levels": "Passed in HSE06 and DD-r²SCAN, and missed in the other two. 55 of 57 were found, and missed by 0.13 eV on average (10% of the gap), and by up to 0.67. DD-r²SCAN's missed by 0.13, HISS's by 0.18 and r²SCAN's by 0.28. Differences within a host missed by 0.14 eV, which is 90% of their mean size, though those over 0.2 eV had the right sign in 93% of pairs. The only three in oxides (Ga₂O₃ and ZnO) were all about 0.4 eV too shallow (34 to 71% of their depth). HSE06's gaps of GaN and AlN are 8% too narrow, and the other hybrids' 5 to 16% too wide. Oxides' gaps may be further off.", "relaxation_energies": "Missed. 20 were too large by 0.17 eV on average (53% of the measured mean), as an offset and not a factor, and the other hybrids' were larger still. In GaN about 0.07 eV of that comes from how the measured ones are defined. Changes within a host were good to 28%, and those over 0.1 eV had the right sign in 96% of pairs. Ten phonon energies were 37% too low, largely as they leave out the ions beyond the cell.", "light": "Missed. All 16 energies were too low, by 0.45 eV on average (17%; DD-r²SCAN's missed by 12% and HISS's by 11%) and by up to 1.3 in ZnO, though changes over 0.2 eV within a host all had the right sign. Ten widths in GaN were within 11% on average, but their order was unreliable.", "cross_sections": "Missed badly. 30 of 44 got a value. The 16 that release under three times their relaxation energy were off by a median factor of 10, and by up to 10⁵. The other 14 were off by a median factor of about 6,000, and by up to 10¹⁰ or more, nearly all too low, as were all 7 at attractive centres.", "barriers": "Missed. The cross-sections' own had a value for only 11, which missed by 0.02 eV on average, or as much as their size. Of the 16 classical barriers on the curves, 8 were under 0.1 eV, and the rest were 0.12 to 2.3 eV. So a high barrier or a small cross-section here doesn't show that the real capture is slow."}, "known_error": "A random sample, of 69 levels of 25 defects, was repeated in HSE06 in a cell about twice as large, at one k-point. In gaps over 2 eV the levels moved by 0.3% of the gap on average, the relaxation energies by 1.5% of their mean and the barriers by 5% of theirs. In narrower gaps those were 1.3%, 7% and 27%, the last mostly in a few cases. Cross-sections typically moved under twofold, but at worst by over 10⁵ (in Ge). By the later, fuller set of those repeats, about one in nine distances between the minima, and one in seven Huang–Rhys factors, moved by 10% or more. Searching 26 crossings in all coordinates changed their barriers by about 20% of their mean, and lowered 5 by over 0.1 eV. In a small cell, VASP's HSE06 repeated 172 sums of the two relaxation energies to 0.3% of their mean in the wider gaps, and to 0.5% in the narrower. In one more it ended in another electronic state, and was 55% higher. A barrier that rests on an extended curve is rough. Searching 61 defects again, with three times the random moves, found a lower state at 7 of their 183 stable charges (4%).", "definitions": "Q is the mass-weighted distance along the straight line from the higher charge's minimum (x = 0) to the lower's (x = 1). A charge's relaxation energy is its energy at the other's structure above its own minimum. Its phonon energy is from the cell's curvature along Q about that minimum, and its Huang–Rhys factor counts the phonons in its relaxation. A barrier on the curves is the least classical energy at which the two states meet, with the carrier at its band's edge. Tunnelling or a crossing off the line can make a real activation energy far lower, and a repulsive centre's field adds to it. Marcus's is (released − λ)²/4λ, for the mean relaxation energy λ, where the two are within twofold. A capture is inverted if it releases more than the final charge's relaxation energy. Light's energies are vertical ones, between the level and that band's edge. They're given where they lie in the gap and both charges keep the carrier on the defect, and don't show that it glows. A width is at half height, for a Gaussian. It takes one vibration along the line for all those in the cell, and so is narrower than they would give wherever soft and stiff ones both take part. A cross-section is for direct capture by many phonons alone, into one final structure, and is the coefficient over √(3kT/m), with the density-of-states mass. It leaves out capture through excited or hydrogen-like states, other vibrations, Auger capture and light, so a real one can be far larger. The carrier is taken to be in its band, though many oxides trap holes by themselves. A host's atom between the sites, with an empty site beside it, has sometimes just swung aside by about 1 Å, with its bonds whole. A small v is a vacancy.", "notes_with_values_in_HSE06_unless_they_name_another_method": ["Some of these results are doubtful; see the notes after them."], "band_gap_eV": {"HSE06": 7.82, "DD-r²SCAN": 10.58, "HISS": 8.97, "r²SCAN": 6.61}, "level_above_valence_band_eV": {"HSE06": 6.79, "DD-r²SCAN": 8.4, "HISS": 7.51, "r²SCAN": 5.84}, "distance_between_the_minima_u½Å": {"HSE06": 16.1, "DD-r²SCAN": 16.31, "HISS": 16.25, "r²SCAN": 16.92}, "longest_move_of_an_atom_Å": {"HSE06": 1.59, "DD-r²SCAN": 1.56, "HISS": 1.56, "r²SCAN": 1.67}, "part_of_each_relaxation_energy_from_ions_beyond_the_cell_eV": 0.33, "states": [{"charge": 1, "net_spin_μB": 0, "structure_in_HSE06": "One K lies between the sites, with 8 O at 2.41 to 2.99 Å and 3 Si at 2.95 to 3.08 Å. One Hf lies 0.33 Å from a 4-fold site of Si, with 4 O at 1.91 to 1.97 Å. Those two atoms are 4.15 Å apart.", "relaxation_energy_eV": {"HSE06": 1.88, "DD-r²SCAN": 1.95, "HISS": 1.93, "r²SCAN": 1.82}, "phonon_energy_meV": {"HSE06": 18, "DD-r²SCAN": 17, "HISS": 17, "r²SCAN": 18}, "Huang_Rhys_factor": {"HSE06": 91.0, "DD-r²SCAN": 96.0, "HISS": 95.0, "r²SCAN": 85.0}}, {"charge": 0, "net_spin_μB": 1, "structure_in_HSE06": "One O lies between the sites, with 2 Si at 1.59 to 1.60 Å. One O lies between the sites, with 1 Si at 1.58 Å, 1 Hf at 2.03 Å and 1 K at 2.48 Å. One K lies between the sites, with 8 O at 2.48 to 3.08 Å, 3 Si at 3.01 to 3.06 Å and 1 Hf at 3.06 Å. One Hf lies 0.48 Å from a 4-fold site of Si, with 4 O at 1.97 to 2.03 Å. A 2-fold site of O is empty, 1.09 Å from the O, 1.68 Å from the O and 3.50 Å from the K. A 2-fold site of O is empty, 3.49 Å from the O, 1.14 Å from the O and 1.53 Å from the K. The two empty sites are 2.62 Å apart. Only an atom's twelve nearest neighbours are counted, and others may be as near as the last.", "relaxation_is_a_rough_one_from_an_extended_curve_in": "HSE06, DD-r²SCAN, HISS and r²SCAN", "relaxation_energy_eV": {"HSE06": 1.65, "DD-r²SCAN": 1.98, "HISS": 1.9, "r²SCAN": 1.61}, "phonon_energy_meV": {"HSE06": 19, "DD-r²SCAN": 19, "HISS": 19, "r²SCAN": 19}, "Huang_Rhys_factor": {"HSE06": 73.0, "DD-r²SCAN": 89.0, "HISS": 86.0, "r²SCAN": 70.0}}], "electron_capture": {"reaction": "Hf_Si–K_i(+1) + e⁻ → Hf_Si–K_i(0)", "centre": "attractive", "energy_released_eV": {"HSE06": 1.03, "DD-r²SCAN": 2.18, "HISS": 1.46, "r²SCAN": 0.77}, "barrier_rests_on_an_extended_curve_in": "HSE06, DD-r²SCAN, HISS and r²SCAN", "barrier_on_the_curves_eV": {"DD-r²SCAN": 0.02, "HISS": 0.09}, "Marcus's_barrier_eV": {"HSE06": 0.08, "DD-r²SCAN": 0.01, "HISS": 0.03, "r²SCAN": 0.13}, "absorbed_light_that_frees_the_carrier_eV": {"HSE06": 2.91, "DD-r²SCAN": 4.13, "HISS": 3.39, "r²SCAN": 2.59}, "doubts_on_the_cross_section": "A value over 8.7e-14 cm² passes what s-wave scattering allows at 300 K, so it only shows that the capture is very fast.", "direct_multiphonon_cross_section_at_300_K_cm²": {"HSE06": 5.5e-14, "DD-r²SCAN": 1e-11, "HISS": 2.2e-12, "r²SCAN": 5.5e-17}, "its_range_among_the_hybrids_in_decades": 2.3, "in_HSE06": {"coupling_eV_per_u½Å": 0.038, "coupling_taken_at": "Hf_Si–K_i(0)", "Sommerfeld_factor_at_300_K": 25.0, "coefficient_at_300_K_cm³_per_s": 9.1e-07, "cross_section_cm²": {"150 K": 2.1e-15, "450 K": 1.7e-13}, "its_activation_energy_near_300_K_eV": 0.09}}, "hole_capture": {"reaction": "Hf_Si–K_i(0) + h⁺ → Hf_Si–K_i(+1)", "centre": "neutral", "energy_released_eV": {"HSE06": 6.79, "DD-r²SCAN": 8.4, "HISS": 7.51, "r²SCAN": 5.84}, "barrier_on_the_curves_eV": {"HSE06": "over 2.5", "DD-r²SCAN": "over 2.5", "HISS": "over 2.5", "r²SCAN": "over 2.5"}, "Marcus's_barrier_eV": {"HSE06": "over 2.5", "DD-r²SCAN": "over 2.5", "HISS": "over 2.5", "r²SCAN": 2.49}, "emitted_light_eV": {"HSE06": 4.91, "DD-r²SCAN": 6.45, "HISS": 5.58, "r²SCAN": 4.02}, "its_width_at_0_K_eV": {"HSE06": 0.5, "DD-r²SCAN": 0.51, "HISS": 0.51, "r²SCAN": 0.5}, "no_cross_section": "No usable electron–phonon coupling was obtained."}, "agreement_between_methods": {"the_level_lies": {"in the gap's upper half": "HSE06, DD-r²SCAN, HISS and r²SCAN"}, "the_lower_barrier_on_the_curves_is": {"the electron's": "HSE06, DD-r²SCAN, HISS and r²SCAN"}, "the_electron's_capture_is": {"not inverted": "HSE06, HISS and r²SCAN", "inverted": "DD-r²SCAN"}, "the_hole's_capture_is": {"inverted": "HSE06, DD-r²SCAN, HISS and r²SCAN"}, "range_of_λ_among_the_hybrids_as_percent_of_its_mean": 11}, "atoms_in_HSE06": {"orbital_that_takes_the_carrier": "By Löwdin's projections at x = 0.5 and one k-point, which can make like atoms differ, it has 62% on Hf1 (mostly d) and 10% on K1 (mostly s), and 4% on the half of the atoms that is furthest from the defect.", "bonds_and_near_distances_that_change_most_Å_from_+1_to_0": ["O2–K1 4.460 → 2.667", "O7–K1 2.993 → 4.511", "O5–K1 2.569 → 3.749", "O10–K1 4.012 → 3.083", "O6–K1 2.958 → 3.860", "O8–K1 3.399 → 2.809"], "columns": "atom | place at x = 0, in Å from the defect's middle | move to x = 1, in Å | moments at x = 0 and 1, in μB | Bader charges likewise", "nearest_atoms": ["K1 | -0.78 1.47 -1.25 | 0.72 -0.69 1.24 | 0.00 0.05 | 0.84 0.82", "Hf1 | 0.78 -1.47 1.25 | 0.12 -0.22 0.28 | 0.00 0.63 | 2.74 2.22", "O1 | 0.17 -3.04 2.14 | 0.34 -0.44 0.12 | 0.00 0.03 | -1.50 -1.54", "O2 | 0.86 -0.11 2.59 | -0.11 0.20 -0.15 | 0.00 0.02 | -1.49 -1.55", "O3 | 2.61 -1.64 0.72 | 0.18 0.22 0.33 | 0.00 0.04 | -1.50 -1.57", "O4 | -0.49 -0.83 -0.13 | -0.45 -0.59 0.83 | 0.00 0.04 | -1.53 -1.57", "O5 | -2.39 1.68 -3.24 | 0.35 -0.04 0.16 | 0.00 0.00 | -1.67 -1.68", "O6 | -2.51 3.42 0.14 | -0.06 0.28 0.13 | 0.00 0.00 | -1.67 -1.67", "O7 | -1.47 4.03 -2.63 | -0.05 0.13 0.01 | 0.00 0.00 | -1.67 -1.67", "O8 | -1.98 1.60 1.93 | 0.06 0.10 -0.06 | 0.00 0.00 | -1.67 -1.67", "O9 | -2.77 -1.72 0.76 | -0.67 -0.17 -0.50 | 0.00 0.00 | -1.67 -1.67", "O10 | 3.08 0.42 -0.88 | -0.19 0.09 -0.01 | 0.00 0.01 | -1.68 -1.68"]}, "curves_in_HSE06": {"columns": "x | Q in u½Å | the cell's energy in eV above its own minimum, of Hf_Si–K_i(+1) | of Hf_Si–K_i(0). Brackets mark a point that the curve leaves out, as one charge's electrons are changing their state there or before it, and a dash one that wasn't obtained.", "points": ["-0.41 | -6.68 | 2.636 | (3.393)", "-0.32 | -5.17 | 1.433 | (2.230)", "-0.22 | -3.61 | 0.631 | (1.454)", "-0.14 | -2.19 | 0.210 | (1.045)", "0.00 | 0.00 | 0.000 | (0.833)", "0.10 | 1.61 | 0.082 | (0.878)", "0.20 | 3.22 | 0.279 | (0.980)", "0.30 | 4.83 | 0.520 | (1.055)", "0.40 | 6.44 | 0.749 | 1.056", "0.50 | 8.05 | 0.930 | 0.965", "0.60 | 9.66 | 1.053 | 0.788", "0.70 | 11.27 | 1.130 | 0.550", "0.80 | 12.88 | 1.198 | 0.296", "0.90 | 14.49 | 1.314 | 0.088", "1.00 | 16.10 | 1.549 | 0.000", "1.13 | 18.22 | 2.184 | 0.218", "1.21 | 19.52 | 2.856 | 0.637", "1.30 | 20.93 | 3.934 | 1.445", "1.38 | 22.26 | 5.394 | 2.655"]}, "host_crystal": {"primitive_cell_Å": ["4.9192 0.0000 0.0000", "-2.4596 4.2602 0.0000", "0.0000 0.0000 5.4160"], "supercell_matrix": [[-2, 1, 0], [-2, -3, 0], [2, 1, 2]], "nearest_image_Å": 13, "means_over_directions_in_r²SCAN": {"optical_permittivity": 2.4, "static_permittivity": 4.5, "mean_longitudinal_optical_phonon_meV": 124}, "masses_of_one_band_and_valley_in_HSE06": {"electron": {"density_of_states": 0.49, "harmonic_mean": 0.49}, "hole": {"density_of_states": 4.2, "harmonic_mean": 3.0}}}, "notes_on_the_results": {"notes_with_values_in_HSE06_unless_they_name_another_method": ["Hf_Si–K_i(0) is never the lowest charge (a negative U), by at least 0.43 eV: +1 and -1 are equal at 6.36 eV from the valence band's edge.", "When the lowest Hf_Si–K_i(0) was given a hole, it relaxed to a state 0.09 eV above the lowest Hf_Si–K_i(+1).", "In HSE06, DD-r²SCAN, HISS and r²SCAN an atom moves by over 0.6 Å, so one straight vibration describes the change only roughly.", "A level that involves a strongly relaxed state can depend on the cell. "]}, "run_times": ["HSE06 relaxation and search for lower electronic states in our DFT code, 4 runs (145 atoms): 18 to 37 s each on one H100.", "HSE06 in our DFT code: both charges' relaxations, the points of both curves, and the searches for lower electronic states (145 atoms): 181 s on one H100.", "HSE06 relaxation of the perfect supercell, and band edges in the primitive cell, in our DFT code (144 atoms): 15 s on one H200.", "HSE06 electron–phonon couplings with the band edges in our DFT code (145 atoms): 75 s on one H100.", "DD-r²SCAN in our DFT code: both charges' relaxations, the points of both curves, and the searches for lower electronic states (145 atoms): 310 s on one H100.", "DD-r²SCAN relaxation of the perfect supercell, and band edges in the primitive cell, in our DFT code (144 atoms): 14 s on one H200.", "HISS in our DFT code: both charges' relaxations, the points of both curves, and the searches for lower electronic states (145 atoms): 297 s on one H100.", "HISS relaxation of the perfect supercell, and band edges in the primitive cell, in our DFT code (144 atoms): 24 s on one H200.", "r²SCAN in our DFT code: both charges' relaxations, the points of both curves, and the searches for lower electronic states (145 atoms): 656 s on 32 vCPUs (Intel Xeon 6975P-C).", "r²SCAN relaxation of the perfect supercell, and band edges in the primitive cell, in our DFT code (144 atoms): 10 s on 32 vCPUs (AMD EPYC)."]}